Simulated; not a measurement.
{"formula": "KCdSbCl6", "space_group": "P312", "property": "electric field gradients and quadrupole couplings", "method": {"name": "r²SCAN+rVV10", "program": "dft", "known_error": "In our tests on 74 crystals, 83 quadrupole couplings of various elements lay typically 10% from the measured ones, and within 25% four times in five, though small ones can be far off."}, "notes": ["The gradients are for atoms at rest. Vzz is the tensor's principal value of largest size. A coupling is the size of eQVzz/h, for the isotope's tabulated quadrupole moment Q (Stone, IAEA, INDC(NDS)-0833, 2021).", "Spin–orbit coupling is left out, which can move the gradients at and beside Sb. In our tests it moved some heavy elements' by next to nothing, and Bi's in Bi₂Se₃ by over half.", "The remaining notes are on the crystal's structure and ground state.", "The gap of a halide in r²SCAN+rVV10 is typically 25 to 35% too narrow, by our tests.", "With spin–orbit coupling a gap in r²SCAN+rVV10 is usually too narrow, so it needn't be nearer the real one than the gap without."], "structure": {"cell": {"a": 6.86, "c": 6.568}, "sites": [["K", "1a", 0, 0, 0], ["Cd", "1d", "1/3", "2/3", 0.5], ["Sb", "1f", "2/3", "1/3", 0.5], ["Cl", "6l", 0.0037, 0.3706, 0.2698]], "relaxed_in": "r²SCAN+rVV10", "starting_structure": "a calculated one from the Alexandria database"}, "values": {"sites": {"K": {"Vzz_1e21_V_per_m2": -0.182, "asymmetry": 0.0, "isotope": "39K", "quadrupole_coupling_size_MHz": 0.265, "highest_NQR_line_MHz": 0.133}, "Cd": {"Vzz_1e21_V_per_m2": 0.32, "asymmetry": 0.0}, "Sb": {"Vzz_1e21_V_per_m2": 0.58, "asymmetry": 0.0, "isotope": "121Sb", "quadrupole_coupling_size_MHz": 7.56, "highest_NQR_line_MHz": 2.27}, "Cl": {"Vzz_1e21_V_per_m2": -8.98, "asymmetry": 0.8, "Vzz_axis": "at 88° to its shortest bond (to Cd)", "isotope": "35Cl", "quadrupole_coupling_size_MHz": 17.7, "highest_NQR_line_MHz": 9.76}}}, "ground_state": {"method": "r²SCAN+rVV10", "program": "dft", "energy_above_hull_meV_per_atom": 40, "magnetic_order": "none"}, "notes_on_the_results": {"notes": ["By Löwdin's projections, Cl's p orbital along the axis of Vzz holds 1.96 electrons, and the two across it 1.80 each on average. These counts move charge from anions to cations, so they compare only between sites with like neighbours, and to about 0.03 electron. In our tests an imbalance of under 0.2 electron followed the gradient poorly."]}, "run_times": {"this_property": ["r²SCAN+rVV10 single point with electric field gradients (9 atoms, 150 k-points): 19 s on 4 vCPUs (Intel Xeon).", "r²SCAN+rVV10 single point (9 atoms, 150 k-points): 35 s on 4 vCPUs (Intel Xeon).", "Together these used 3.6 vCPU-minutes."]}}